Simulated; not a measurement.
{"formula": "SrCrO4", "space_group": "P2_1/c", "property": "Seebeck coefficient against doping and temperature", "of": {"carriers": "holes"}, "method": {"name": "Boltzmann equation at a constant relaxation time, on r²SCAN's bands with spin–orbit coupling", "program": "The DFT code and BoltzTraP2 26.3.1", "known_error": "In our only tests with gaps over 1 eV in r²SCAN, on three oxides and TiCoSb, whose gaps reach 2.2 eV, it fell short of all 14 measured coefficients, typically by a third."}, "notes": ["BoltzTraP2 interpolated the bands from 88 k-points that symmetry leaves distinct, and misses further points near the edges by about 3 meV.", "Each mass is that of one parabolic band with as many holes and the same conductivity or Seebeck coefficient.", "The values without an axis are for grains of all orientations side by side. In so low a symmetry the axes are the conductivity's principal ones, which are found anew at each doping and temperature.", "While one sign of carrier conducts, the coefficient depends on how the relaxation time changes with energy, and not on its length. The second set of values has scattering in proportion to the density of states, which in doped crystals missed measurements by more, nearly always falling short, and sometimes had the wrong sign.", "Doping only moves the Fermi level in the static crystal's bands, which is crude at 10²¹ per cm³. Phonon drag and polarons are left out, and whether the crystal can be so doped or so heated isn't calculated.", "The remaining notes are on the crystal's structure and ground state.", "In a chromate or an alkali metal's vanadate, the gap in r²SCAN can be too wide, as four were by 15 to 23% in our tests."], "caution": "Some of these results are doubtful; see the notes after them.", "structure": {"cell": {"a": 6.734, "b": 7.392, "c": 8.595, "beta": 126.57}, "sites": [["Sr", "4e", 0.1709, 0.1578, 0.2731], ["Cr", "4e", 0.3119, 0.6652, 0.1971], ["O", "4e", 0.1199, 0.6618, 0.6197], ["O", "4e", 0.2003, 0.5046, 0.2568], ["O", "4e", 0.33, 0.6019, 0.0238], ["O", "4e", 0.4071, 0.2202, 0.1217]], "relaxed_in": "r²SCAN", "starting_structure": "a measured one from the Crystallography Open Database"}, "values": {"net_doping_per_cm3": [1e+18, 1e+19, 1e+20, 1e+21], "seebeck_coefficient_microvolt_per_K": {"300 K": [719, 521, 326, 150], "600 K": [802, 603, 405, 210], "900 K": [843, 645, 446, 249]}, "seebeck_coefficient_with_scattering_by_density_of_states_microvolt_per_K": {"300 K": [624, 426, 232, 67], "600 K": [742, 544, 346, 160], "900 K": [800, 601, 403, 210]}, "seebeck_coefficient_by_axis_microvolt_per_K": {"best conducting": {"300 K": [710, 512, 317, 139], "600 K": [792, 593, 395, 202], "900 K": [840, 642, 444, 250]}, "second": {"300 K": [713, 515, 320, 144], "600 K": [789, 591, 393, 196], "900 K": [826, 628, 430, 232]}, "third": {"300 K": [762, 564, 369, 190], "600 K": [842, 644, 446, 247], "900 K": [870, 671, 473, 271]}}, "conductivity_over_relaxation_time_1e18_per_ohm_m_s": {"300 K": [0.0041, 0.041, 0.39, 3.1], "600 K": [0.0022, 0.022, 0.22, 2.0], "900 K": [0.0016, 0.016, 0.15, 1.4]}, "conductivity_over_relaxation_time_by_axis_1e18_per_ohm_m_s": {"best conducting": {"300 K": [0.0054, 0.054, 0.52, 3.9], "600 K": [0.0027, 0.027, 0.27, 2.4], "900 K": [0.0018, 0.018, 0.18, 1.7]}, "second": {"300 K": [0.0049, 0.049, 0.47, 3.6], "600 K": [0.0025, 0.025, 0.24, 2.2], "900 K": [0.0016, 0.016, 0.16, 1.5]}, "third": {"300 K": [0.0019, 0.019, 0.19, 1.7], "600 K": [0.0014, 0.014, 0.14, 1.4], "900 K": [0.0012, 0.012, 0.12, 1.1]}}, "fermi_level_below_the_valence_band_top_eV": {"300 K": [-0.15, -0.09, -0.03, 0.04], "600 K": [-0.38, -0.26, -0.14, -0.02], "900 K": [-0.62, -0.45, -0.27, -0.08]}, "conductivity_mass_in_electron_masses": {"300 K": [6.9, 6.9, 7.2, 9.1], "600 K": [13, 13, 13, 14], "900 K": [18, 18, 18, 20]}, "seebeck_mass_in_electron_masses": {"300 K": [5.7, 5.8, 5.8, 6.1], "600 K": [5.4, 5.4, 5.4, 5.2], "900 K": [5.0, 5.0, 5.0, 4.9]}, "highest_power_factor_over_relaxation_time_1e10_W_per_m_K2_s": {"300 K": 7.1, "600 K": 8.7, "900 K": 9.0}, "doping_at_that_power_factor_per_cm3": {"300 K": 7e+20, "600 K": 1e+21, "900 K": 1e+21}, "seebeck_coefficient_at_that_power_factor_microvolt_per_K": {"300 K": 172, "600 K": 210, "900 K": 249}, "gap_of_these_bands_eV": 3.12}, "ground_state": {"method": "r²SCAN", "program": "dft", "energy_above_hull_meV_per_atom": 0, "magnetic_order": "none"}, "notes_on_the_results": {"notes": ["The holes are so heavy that they may hop rather than move in bands, which the calculation assumes.", "The bands have a gap of 3.12 eV, against a gap of 3.12 eV without spin–orbit coupling.", "Within 0.3 eV of their top, the valence bands have maxima at the zone-boundary point k = (0.5, 0, 0) (one valley), at Γ (one valley, 0.05 eV lower), at the zone-boundary point k = (0, 0.5, 0) (one valley, 0.08 eV lower), at a point near k = (0.23, 0, −0.35) (2 valleys, 0.09 eV lower) and further off at other points. Here k is in the reciprocal axes of the conventional cell. Valleys with a barrier of under 15 meV between them count as one.", "The highest power factor is sought among the dopings of 10¹⁷ to 10²¹ per cm³ that give the coefficient the carriers' own sign, and leave the Fermi level within 0.5 eV of the gap. At 600 and 900 K it is still rising at one of those limits."]}, "run_times": {"this_property": ["r²SCAN+SOC single point with band energies, 2 runs (24 atoms, 36 k-points): 36 s (bands at 44 k-points) and 58 s (bands at 84 k-points) on 16 vCPUs (AMD EPYC).", "BoltzTraP2, band interpolation and Boltzmann transport (24 atoms, 23 bands, 88 irreducible k-points): 6 s on 4 vCPUs (AMD EPYC).", "BoltzTraP2, band interpolation and search for valleys (24 atoms, 23 bands, 88 irreducible k-points): 3 s on 4 vCPUs (AMD EPYC).", "Together these used 26 vCPU-minutes."]}}